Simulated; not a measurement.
{"formula": "Mn2Pd3Au4", "space_group": "C2/m", "property": "Bader charges", "method": {"name": "r²SCAN, with Bader's analysis of the density", "program": "our DFT code", "known_error": "In our tests on over 100 crystals, our DFT code's and VASP's mean charges of an element differed by 0.01 e in the median, and by about 0.3 e at most, in perchlorates, where our DFT code's match a calculation with all the electrons."}, "notes": ["Sites are numbered by element in the order of the structure's list, and are given only where an element's atoms differ by 0.05 e or more.", "A Bader charge is not an oxidation state: in a salt it's usually smaller, and in an alloy it also counts how the atoms share the space.", "Our own script averages the atoms' charges, and gives any maximum of the density on a bond between two like atoms of a non-metal or metalloid to those atoms.", "Electrons between the atoms, as in an electride, count as an atom's unless the density has a maximum there.", "The values leave out spin–orbit coupling.", "The remaining notes are on the crystal's structure and ground state.", "r²SCAN can give a metal moments that are too large, or that the real one lacks, and can choose the wrong order."], "structure": {"cell": {"a": 12.168, "b": 3.951, "c": 6.347, "beta": 108.86}, "sites": [["Mn", "4i", 0.3394, 0, 0.005], ["Pd", "2a", 0, 0, 0], ["Pd", "4i", 0.116, 0, 0.6826], ["Au", "4i", 0.2218, 0, 0.3186], ["Au", "4i", 0.4461, 0, 0.6689]], "relaxed_in": "r²SCAN", "starting_structure": "a calculated one from the Alexandria database"}, "values": {"mean_charges_e": {"Mn": 0.98, "Pd": -0.21, "Au": -0.33}, "charges_of_unlike_sites_e": {"Au1": -0.38, "Au2": -0.29}, "mean_basin_volumes_Å3": {"Mn": 11.0, "Pd": 16.2, "Au": 18.4}}, "ground_state": {"method": "r²SCAN", "program": "our DFT code", "energy_above_hull_meV_per_atom": 34, "magnetic_order": "antiferromagnetic"}, "run_times": {"this_property": ["Our DFT code, r²SCAN single point with Bader charges (18 atoms, 320 k-points, spin-polarised): 2.5 min on 16 vCPUs (Intel Xeon)."]}}